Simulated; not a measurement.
{"formula": "Ba2RhPt3In4", "space_group": "P-4m2", "property": "magnetic ground state among collinear orders", "method": {"name": "r²SCAN", "program": "dft", "known_error": "On metals with no moment on V to Ni or in an f shell in our tests, it told rightly whether a magnet has a net moment or is an antiferromagnet in 4 of 7, gave moments to 7 of 18 that have no magnetic order, and made weak magnets' moments several times too large. Its competing phases and elements may have used any of our builds. Put on one zero, their energies agreed within 0.13 meV per atom in nine of ten, but about one magnetic run in fifty ended in another state."}, "notes": ["The moments are spins alone, and a site's is that within a sphere whose radius is about 0.4 of its atom's shortest bond.", "A label such as Pt1 counts that element's sites, in the structure's order.", "The values with spin–orbit coupling rest on a further run, with no atom moved and the spins started along c. All the others leave it out.", "The polarisation is averaged over about 0.1 eV."], "caution": "Some of these results are doubtful; see the notes after them.", "values": {"magnetic_order": "ferromagnetic", "kind_of_order_is_decided_in_this_method": false, "net_moment_μB_per_formula_unit": 0.26, "magnetisation_T": 0.013, "site_moments_μB": {"Rh": 0.21, "Pt1": 0.06}, "spin_polarisation_at_fermi_level_percent": 12, "with_spin_orbit": {"sizes_of_spin_moments_μB": {"Rh": 0.22}, "net_spin_moment_μB_per_formula_unit": 0.29}, "without_it_on_the_same_k_points": {"sizes_of_spin_moments_μB": {"Rh": 0.24}, "net_spin_moment_μB_per_formula_unit": 0.32}, "list_of_orders": [{"order": "spins opposed in none of the Rh–Rh pairs at 4.70 Å and all at 10.93 Å", "energy_meV_per_magnetic_atom": -0.2}, {"order": "parallel spins", "energy_meV_per_magnetic_atom": 0}, {"order": "spins opposed in all of the Rh–Rh pairs at 4.70 Å and all at 10.93 Å", "energy_meV_per_magnetic_atom": 0.8}, {"order": "spins opposed in all of the Rh–Rh pairs at 4.70 Å and none at 10.93 Å", "energy_meV_per_magnetic_atom": 1.0}]}, "structure": {"cell": {"a": 4.704, "c": 10.931}, "sites": [["Ba", "2g", 0, 0.5, 0.2377], ["Rh", "1a", 0, 0, 0], ["Pt", "1b", 0.5, 0.5, 0], ["Pt", "2g", 0, 0.5, 0.6306], ["In", "1c", 0.5, 0.5, 0.5], ["In", "1d", 0, 0, 0.5], ["In", "2g", 0, 0.5, 0.8805]], "relaxed_in": "r²SCAN", "starting_structure": "a calculated one from the Alexandria database"}, "ground_state": {"method": "r²SCAN", "program": "dft", "energy_above_hull_meV_per_atom": 29}, "notes_on_the_results": {"notes": ["By their coarse meshes of k-points, the list's energies can be several meV off.", "In a separate calculation of its elastic constants at 0 K, a strain lowered the structure's energy, so it came out mechanically unstable. These values are for it undistorted.", "The magnetic order is undecided, since the lowest states are too close to rank with confidence. The values are for one of them. DFT often gives a metal weak moments that the real one lacks, so this one's may not be real.", "This is the lowest state found from seven collinear starts. The list's distances and energies, per Rh, are from rougher runs with fewer k-points, on the structure relaxed from parallel spins. With the full k-points, and relaxed only where that promised a gain, the best other state lies 0.9 meV per Rh higher. The list leaves out the state without moments, which lies at +4.5."]}}